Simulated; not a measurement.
{"series": "On surfaces of HfF₄, a metal atom takes 2 H in exchange for the surface's halide", "what_changes": "the face or the site", "about": "These values are gathered from the members' own records, and the series may have further members that aren't given here. A pair of members is compared in the methods that have both. The methods disagree on it if two put it in opposite orders, each by more than any stated margin, and it's otherwise too close to tell if one is within that margin. Signs are counted likewise. A percentage is null where the mean size is within the margin. Agreement between methods doesn't show that they're right.", "quantities": [{"quantity": "the energy to take up the last ligand from its acid, in eV", "methods_and_checks": ["A model of a step in thermal atomic layer etching. Materials and reagents are varied systematically, so this pair needn't be a known or workable etch. Each value is the energy of its equation's right side less the left, so a large positive one is a very unfavourable step. What isn't in square brackets is a gas. Each gas is the one written molecule, though some would condense or form dimers, as those of Al and Ga do strongly. Plane-wave PAW DFT, with no zero-point terms. Learned potentials proposed the structures, r²SCAN+rVV10 converged them, and any other method is a single point on those. RPBE has no dispersion term, so can put a state that dispersion binds, as it does a large adsorbed molecule, far too high. This sort missed our check against the temperatures at which chlorosilanes and TiCl₄ begin to etch fluoride powders, which tests only an order. Over 17 cases, the energy of an atom's whole removal from one flat face in r²SCAN+rVV10 put 28 of 38 like pairs (74%) in the measured order, where the mark was 75% and chance gives 50%. Those cases rest on seven slabs, and no other ligand or sort of surface was tested. With two or more ligands on the atom, one search alone can miss a far lower form. "], "members": [{"member": "HfF₄(-111)", "note": "[Hf with 1 H] + H₂ → [Hf with 2 H] + HF. With 1 H, 1 H lies under the surface, and no way there was calculated. So that state's energy isn't that of binding on top. With 2 H, a form with a ligand on a neighbouring atom may lie lower. With 2 H, 1 H lies under the surface, and no way there was calculated. So that state's energy isn't that of binding on top. This slab ends otherwise than ZrF₄'s of the same face, with two terminal F on the site for one, so their difference isn't the element's.", "r²SCAN+rVV10": 2.16, "HSE06-D3(BJ)": 1.99, "rev-vdW-DF2": 2.09, "RPBE": 2.03, "ωB97M-V": 2.11}, {"member": "HfF₄(100)", "note": "[Hf with 1 H] + H₂ → [Hf with 2 H] + HF. With 2 H, a form with a ligand on a neighbouring atom may lie lower. With 2 H, 1 H lies under the surface, and no way there was calculated. So that state's energy isn't that of binding on top.", "r²SCAN+rVV10": 2.27, "HSE06-D3(BJ)": 1.98, "rev-vdW-DF2": 2.07, "RPBE": 1.78, "ωB97M-V": 2.17}, {"member": "HfF₄(100) with one added HfF₄ unit", "note": "[Hf with 1 H] + H₂ → [Hf with 2 H] + HF. It starts from a rebuilt surface, 0.09 eV below the prepared one in r²SCAN+rVV10, in which the Hf atom has 6 F as neighbours. HSE06-D3(BJ), rev-vdW-DF2 and above all RPBE put the prepared surface below the rebuilt one, which shifts their values wherever only one side is rebuilt. With 1 H, 1 H lies under the surface, and no way there was calculated. So that state's energy isn't that of binding on top. With 2 H, a form with a ligand on a neighbouring atom may lie lower. With 2 H, the Hf atom has moved 2.8 Å from its place in the rebuilt surface.", "r²SCAN+rVV10": 2.05, "HSE06-D3(BJ)": 1.69, "rev-vdW-DF2": 1.8, "RPBE": 1.3, "ωB97M-V": 1.98}, {"member": "amorphous HfF₄", "note": "[Hf with 1 H] + H₂ → [Hf with 2 H] + HF. With 1 H, 1 H lies under the surface, and no way there was calculated. So that state's energy isn't that of binding on top. With 2 H, a form with a ligand on a neighbouring atom may lie lower. With 2 H, 1 H lies under the surface, and no way there was calculated. So that state's energy isn't that of binding on top. Its own record lists a doubt.", "r²SCAN+rVV10": 2.29, "HSE06-D3(BJ)": 2.01, "rev-vdW-DF2": 2.1, "RPBE": 1.86, "ωB97M-V": 2.19}], "agreement": {"margin": 0.03, "all methods but RPBE": {"on_each_member's_sign": {"agree": 4, "disagree": 0}, "on_each_pair's_order": {"agree": 3, "disagree": 0, "too_close_to_tell": 3}}, "all methods": {"on_each_member's_sign": {"agree": 4, "disagree": 0}, "on_each_pair's_order": {"agree": 3, "disagree": 2, "too_close_to_tell": 1}}, "HSE06-D3(BJ) against r²SCAN+rVV10": {"on_each_member's_sign": {"agree": 4, "disagree": 0}, "on_each_pair's_order": {"agree": 3, "disagree": 0, "too_close_to_tell": 3}, "mean_difference": -0.275, "mean_absolute_difference_as_percent_of_the_mean_size": 12.5, "mean_absolute_difference_in_changes_between_members_as_percent_of_their_mean_size": 69.9}, "rev-vdW-DF2 against r²SCAN+rVV10": {"on_each_member's_sign": {"agree": 4, "disagree": 0}, "on_each_pair's_order": {"agree": 3, "disagree": 0, "too_close_to_tell": 3}, "mean_difference": -0.178, "mean_absolute_difference_as_percent_of_the_mean_size": 8.1, "mean_absolute_difference_in_changes_between_members_as_percent_of_their_mean_size": 66.3}, "ωB97M-V against r²SCAN+rVV10": {"on_each_member's_sign": {"agree": 4, "disagree": 0}, "on_each_pair's_order": {"agree": 5, "disagree": 0, "too_close_to_tell": 1}, "mean_difference": -0.08, "mean_absolute_difference_as_percent_of_the_mean_size": 3.6, "mean_absolute_difference_in_changes_between_members_as_percent_of_their_mean_size": 21.7}, "RPBE against r²SCAN+rVV10": {"on_each_member's_sign": {"agree": 4, "disagree": 0}, "on_each_pair's_order": {"agree": 3, "disagree": 2, "too_close_to_tell": 1}, "mean_difference": -0.45, "mean_absolute_difference_as_percent_of_the_mean_size": 20.5, "mean_absolute_difference_in_changes_between_members_as_percent_of_their_mean_size": 231.3}}}, {"quantity": "the energy for the atom to leave with its ligands, in eV", "methods_and_checks": ["A model of a step in thermal atomic layer etching. Materials and reagents are varied systematically, so this pair needn't be a known or workable etch. Each value is the energy of its equation's right side less the left, so a large positive one is a very unfavourable step. What isn't in square brackets is a gas. Each gas is the one written molecule, though some would condense or form dimers, as those of Al and Ga do strongly. Plane-wave PAW DFT, with no zero-point terms. Learned potentials proposed the structures, r²SCAN+rVV10 converged them, and any other method is a single point on those. RPBE has no dispersion term, so can put a state that dispersion binds, as it does a large adsorbed molecule, far too high. This sort missed our check against the temperatures at which chlorosilanes and TiCl₄ begin to etch fluoride powders, which tests only an order. Over 17 cases, the energy of an atom's whole removal from one flat face in r²SCAN+rVV10 put 28 of 38 like pairs (74%) in the measured order, where the mark was 75% and chance gives 50%. Those cases rest on seven slabs, and no other ligand or sort of surface was tested. With two or more ligands on the atom, one search alone can miss a far lower form. "], "members": [{"member": "HfF₄(-111)", "note": "[Hf with 2 H] → [vacancy] + HfH₂F₂. With 2 H, a form with a ligand on a neighbouring atom may lie lower. With 2 H, 1 H lies under the surface, and no way there was calculated. So that state's energy isn't that of binding on top. This slab ends otherwise than ZrF₄'s of the same face, with two terminal F on the site for one, so their difference isn't the element's.", "r²SCAN+rVV10": 3.18, "HSE06-D3(BJ)": 3.07, "rev-vdW-DF2": 2.7, "RPBE": 1.61, "ωB97M-V": 3.0}, {"member": "HfF₄(100)", "note": "[Hf with 2 H] → [vacancy] + HfH₂F₂. With 2 H, a form with a ligand on a neighbouring atom may lie lower. With 2 H, 1 H lies under the surface, and no way there was calculated. So that state's energy isn't that of binding on top.", "r²SCAN+rVV10": 3.6, "HSE06-D3(BJ)": 3.31, "rev-vdW-DF2": 2.82, "RPBE": 1.16, "ωB97M-V": 3.57}, {"member": "HfF₄(100) with one added HfF₄ unit", "note": "[Hf with 2 H] → [vacancy] + HfH₂F₂. It starts from a rebuilt surface, 0.09 eV below the prepared one in r²SCAN+rVV10, in which the Hf atom has 6 F as neighbours. HSE06-D3(BJ), rev-vdW-DF2 and above all RPBE put the prepared surface below the rebuilt one, which shifts their values wherever only one side is rebuilt. With 2 H, a form with a ligand on a neighbouring atom may lie lower. With 2 H, the Hf atom has moved 2.8 Å from its place in the rebuilt surface.", "r²SCAN+rVV10": 2.57, "HSE06-D3(BJ)": 2.23, "rev-vdW-DF2": 1.9, "RPBE": 0.4, "ωB97M-V": 2.42}, {"member": "amorphous HfF₄", "note": "[Hf with 2 H] → [vacancy] + HfH₂F₂. With 2 H, a form with a ligand on a neighbouring atom may lie lower. With 2 H, 1 H lies under the surface, and no way there was calculated. So that state's energy isn't that of binding on top. Its own record lists a doubt.", "r²SCAN+rVV10": 3.23, "HSE06-D3(BJ)": 3.13, "rev-vdW-DF2": 2.69, "RPBE": 1.48, "ωB97M-V": 3.15}], "agreement": {"margin": 0.03, "all methods but RPBE": {"on_each_member's_sign": {"agree": 4, "disagree": 0}, "on_each_pair's_order": {"agree": 5, "disagree": 0, "too_close_to_tell": 1}}, "all methods": {"on_each_member's_sign": {"agree": 4, "disagree": 0}, "on_each_pair's_order": {"agree": 3, "disagree": 3}}, "HSE06-D3(BJ) against r²SCAN+rVV10": {"on_each_member's_sign": {"agree": 4, "disagree": 0}, "on_each_pair's_order": {"agree": 6, "disagree": 0}, "mean_difference": -0.21, "mean_absolute_difference_as_percent_of_the_mean_size": 6.7, "mean_absolute_difference_in_changes_between_members_as_percent_of_their_mean_size": 28.7}, "rev-vdW-DF2 against r²SCAN+rVV10": {"on_each_member's_sign": {"agree": 4, "disagree": 0}, "on_each_pair's_order": {"agree": 5, "disagree": 0, "too_close_to_tell": 1}, "mean_difference": -0.618, "mean_absolute_difference_as_percent_of_the_mean_size": 19.6, "mean_absolute_difference_in_changes_between_members_as_percent_of_their_mean_size": 32.8}, "ωB97M-V against r²SCAN+rVV10": {"on_each_member's_sign": {"agree": 4, "disagree": 0}, "on_each_pair's_order": {"agree": 6, "disagree": 0}, "mean_difference": -0.11, "mean_absolute_difference_as_percent_of_the_mean_size": 3.5, "mean_absolute_difference_in_changes_between_members_as_percent_of_their_mean_size": 16.6}, "RPBE against r²SCAN+rVV10": {"on_each_member's_sign": {"agree": 4, "disagree": 0}, "on_each_pair's_order": {"agree": 3, "disagree": 3}, "mean_difference": -1.98, "mean_absolute_difference_as_percent_of_the_mean_size": 63.0, "mean_absolute_difference_in_changes_between_members_as_percent_of_their_mean_size": 96.5}}}, {"quantity": "the energy of the whole removal from this site, in eV", "methods_and_checks": ["A model of a step in thermal atomic layer etching. Materials and reagents are varied systematically, so this pair needn't be a known or workable etch. Each value is the energy of its equation's right side less the left, so a large positive one is a very unfavourable step. What isn't in square brackets is a gas. Each gas is the one written molecule, though some would condense or form dimers, as those of Al and Ga do strongly. Plane-wave PAW DFT, with no zero-point terms. Learned potentials proposed the structures, r²SCAN+rVV10 converged them, and any other method is a single point on those. RPBE has no dispersion term, so can put a state that dispersion binds, as it does a large adsorbed molecule, far too high. This sort missed our check against the temperatures at which chlorosilanes and TiCl₄ begin to etch fluoride powders, which tests only an order. Over 17 cases, the energy of an atom's whole removal from one flat face in r²SCAN+rVV10 put 28 of 38 like pairs (74%) in the measured order, where the mark was 75% and chance gives 50%. Those cases rest on seven slabs, and no other ligand or sort of surface was tested. With two or more ligands on the atom, one search alone can miss a far lower form. "], "members": [{"member": "HfF₄(-111)", "note": "[surface] + 2 H₂ → [vacancy] + HfH₂F₂ + 2 HF. This slab ends otherwise than ZrF₄'s of the same face, with two terminal F on the site for one, so their difference isn't the element's.", "r²SCAN+rVV10": 7.47, "HSE06-D3(BJ)": 6.9, "rev-vdW-DF2": 6.73, "RPBE": 5.33, "ωB97M-V": 7.14}, {"member": "HfF₄(100)", "note": "[surface] + 2 H₂ → [vacancy] + HfH₂F₂ + 2 HF.", "r²SCAN+rVV10": 8.15, "HSE06-D3(BJ)": 7.33, "rev-vdW-DF2": 7.07, "RPBE": 4.97, "ωB97M-V": 7.88}, {"member": "HfF₄(100) with one added HfF₄ unit", "note": "[surface] + 2 H₂ → [vacancy] + HfH₂F₂ + 2 HF. It starts from a rebuilt surface, 0.09 eV below the prepared one in r²SCAN+rVV10, in which the Hf atom has 6 F as neighbours. HSE06-D3(BJ), rev-vdW-DF2 and above all RPBE put the prepared surface below the rebuilt one, which shifts their values wherever only one side is rebuilt.", "r²SCAN+rVV10": 6.72, "HSE06-D3(BJ)": 5.71, "rev-vdW-DF2": 5.64, "RPBE": 3.38, "ωB97M-V": 6.46}, {"member": "amorphous HfF₄", "note": "[surface] + 2 H₂ → [vacancy] + HfH₂F₂ + 2 HF. Its own record lists a doubt.", "r²SCAN+rVV10": 7.5, "HSE06-D3(BJ)": 6.83, "rev-vdW-DF2": 6.6, "RPBE": 4.88, "ωB97M-V": 7.25}], "agreement": {"margin": 0.03, "all methods but RPBE": {"on_each_member's_sign": {"agree": 4, "disagree": 0}, "on_each_pair's_order": {"agree": 5, "disagree": 1}}, "all methods": {"on_each_member's_sign": {"agree": 4, "disagree": 0}, "on_each_pair's_order": {"agree": 4, "disagree": 2}}, "HSE06-D3(BJ) against r²SCAN+rVV10": {"on_each_member's_sign": {"agree": 4, "disagree": 0}, "on_each_pair's_order": {"agree": 5, "disagree": 0, "too_close_to_tell": 1}, "mean_difference": -0.767, "mean_absolute_difference_as_percent_of_the_mean_size": 10.3, "mean_absolute_difference_in_changes_between_members_as_percent_of_their_mean_size": 34.0}, "rev-vdW-DF2 against r²SCAN+rVV10": {"on_each_member's_sign": {"agree": 4, "disagree": 0}, "on_each_pair's_order": {"agree": 5, "disagree": 0, "too_close_to_tell": 1}, "mean_difference": -0.95, "mean_absolute_difference_as_percent_of_the_mean_size": 12.7, "mean_absolute_difference_in_changes_between_members_as_percent_of_their_mean_size": 27.8}, "ωB97M-V against r²SCAN+rVV10": {"on_each_member's_sign": {"agree": 4, "disagree": 0}, "on_each_pair's_order": {"agree": 5, "disagree": 0, "too_close_to_tell": 1}, "mean_difference": -0.278, "mean_absolute_difference_as_percent_of_the_mean_size": 3.7, "mean_absolute_difference_in_changes_between_members_as_percent_of_their_mean_size": 5.8}, "RPBE against r²SCAN+rVV10": {"on_each_member's_sign": {"agree": 4, "disagree": 0}, "on_each_pair's_order": {"agree": 4, "disagree": 1, "too_close_to_tell": 1}, "mean_difference": -2.82, "mean_absolute_difference_as_percent_of_the_mean_size": 37.8, "mean_absolute_difference_in_changes_between_members_as_percent_of_their_mean_size": 96.3}}}, {"quantity": "the energy to take up the last ligand from another reagent, in eV", "methods_and_checks": ["A model of a step in thermal atomic layer etching. Materials and reagents are varied systematically, so this pair needn't be a known or workable etch. Each value is the energy of its equation's right side less the left, so a large positive one is a very unfavourable step. What isn't in square brackets is a gas. Each gas is the one written molecule, though some would condense or form dimers, as those of Al and Ga do strongly. Plane-wave PAW DFT, with no zero-point terms. Learned potentials proposed the structures, r²SCAN+rVV10 converged them, and any other method is a single point on those. RPBE has no dispersion term, so can put a state that dispersion binds, as it does a large adsorbed molecule, far too high. This sort missed our check against the temperatures at which chlorosilanes and TiCl₄ begin to etch fluoride powders, which tests only an order. Over 17 cases, the energy of an atom's whole removal from one flat face in r²SCAN+rVV10 put 28 of 38 like pairs (74%) in the measured order, where the mark was 75% and chance gives 50%. Those cases rest on seven slabs, and no other ligand or sort of surface was tested. With two or more ligands on the atom, one search alone can miss a far lower form. "], "members": [{"member": "HfF₄(-111)", "note": "[Hf with 1 H] + SiH₄ → [Hf with 2 H] + SiH₃F. With 1 H, 1 H lies under the surface, and no way there was calculated. So that state's energy isn't that of binding on top. With 2 H, a form with a ligand on a neighbouring atom may lie lower. With 2 H, 1 H lies under the surface, and no way there was calculated. So that state's energy isn't that of binding on top. This slab ends otherwise than ZrF₄'s of the same face, with two terminal F on the site for one, so their difference isn't the element's.", "r²SCAN+rVV10": 1.01, "HSE06-D3(BJ)": 0.99, "rev-vdW-DF2": 0.99, "RPBE": 1.06, "ωB97M-V": 1.01}, {"member": "HfF₄(100)", "note": "[Hf with 1 H] + SiH₄ → [Hf with 2 H] + SiH₃F. With 2 H, a form with a ligand on a neighbouring atom may lie lower. With 2 H, 1 H lies under the surface, and no way there was calculated. So that state's energy isn't that of binding on top.", "r²SCAN+rVV10": 1.11, "HSE06-D3(BJ)": 0.98, "rev-vdW-DF2": 0.97, "RPBE": 0.81, "ωB97M-V": 1.07}, {"member": "HfF₄(100) with one added HfF₄ unit", "note": "[Hf with 1 H] + SiH₄ → [Hf with 2 H] + SiH₃F. It starts from a rebuilt surface, 0.09 eV below the prepared one in r²SCAN+rVV10, in which the Hf atom has 6 F as neighbours. HSE06-D3(BJ), rev-vdW-DF2 and above all RPBE put the prepared surface below the rebuilt one, which shifts their values wherever only one side is rebuilt. With 1 H, 1 H lies under the surface, and no way there was calculated. So that state's energy isn't that of binding on top. With 2 H, a form with a ligand on a neighbouring atom may lie lower. With 2 H, the Hf atom has moved 2.8 Å from its place in the rebuilt surface.", "r²SCAN+rVV10": 0.89, "HSE06-D3(BJ)": 0.69, "rev-vdW-DF2": 0.7, "RPBE": 0.33, "ωB97M-V": 0.88}, {"member": "amorphous HfF₄", "note": "[Hf with 1 H] + SiH₄ → [Hf with 2 H] + SiH₃F. With 1 H, 1 H lies under the surface, and no way there was calculated. So that state's energy isn't that of binding on top. With 2 H, a form with a ligand on a neighbouring atom may lie lower. With 2 H, 1 H lies under the surface, and no way there was calculated. So that state's energy isn't that of binding on top. Its own record lists a doubt.", "r²SCAN+rVV10": 1.13, "HSE06-D3(BJ)": 1.01, "rev-vdW-DF2": 1.0, "RPBE": 0.89, "ωB97M-V": 1.09}], "agreement": {"margin": 0.03, "all methods but RPBE": {"on_each_member's_sign": {"agree": 4, "disagree": 0}, "on_each_pair's_order": {"agree": 3, "disagree": 0, "too_close_to_tell": 3}}, "all methods": {"on_each_member's_sign": {"agree": 4, "disagree": 0}, "on_each_pair's_order": {"agree": 3, "disagree": 2, "too_close_to_tell": 1}}, "HSE06-D3(BJ) against r²SCAN+rVV10": {"on_each_member's_sign": {"agree": 4, "disagree": 0}, "on_each_pair's_order": {"agree": 3, "disagree": 0, "too_close_to_tell": 3}, "mean_difference": -0.118, "mean_absolute_difference_as_percent_of_the_mean_size": 11.4, "mean_absolute_difference_in_changes_between_members_as_percent_of_their_mean_size": 67.1}, "rev-vdW-DF2 against r²SCAN+rVV10": {"on_each_member's_sign": {"agree": 4, "disagree": 0}, "on_each_pair's_order": {"agree": 3, "disagree": 0, "too_close_to_tell": 3}, "mean_difference": -0.12, "mean_absolute_difference_as_percent_of_the_mean_size": 11.6, "mean_absolute_difference_in_changes_between_members_as_percent_of_their_mean_size": 63.4}, "ωB97M-V against r²SCAN+rVV10": {"on_each_member's_sign": {"agree": 4, "disagree": 0}, "on_each_pair's_order": {"agree": 5, "disagree": 0, "too_close_to_tell": 1}, "mean_difference": -0.0225, "mean_absolute_difference_as_percent_of_the_mean_size": 2.2, "mean_absolute_difference_in_changes_between_members_as_percent_of_their_mean_size": 18.3}, "RPBE against r²SCAN+rVV10": {"on_each_member's_sign": {"agree": 4, "disagree": 0}, "on_each_pair's_order": {"agree": 3, "disagree": 2, "too_close_to_tell": 1}, "mean_difference": -0.262, "mean_absolute_difference_as_percent_of_the_mean_size": 27.8, "mean_absolute_difference_in_changes_between_members_as_percent_of_their_mean_size": 230.5}}}, {"quantity": "the energy of the whole removal from this site by that reagent, in eV", "methods_and_checks": ["A model of a step in thermal atomic layer etching. Materials and reagents are varied systematically, so this pair needn't be a known or workable etch. Each value is the energy of its equation's right side less the left, so a large positive one is a very unfavourable step. What isn't in square brackets is a gas. Each gas is the one written molecule, though some would condense or form dimers, as those of Al and Ga do strongly. Plane-wave PAW DFT, with no zero-point terms. Learned potentials proposed the structures, r²SCAN+rVV10 converged them, and any other method is a single point on those. RPBE has no dispersion term, so can put a state that dispersion binds, as it does a large adsorbed molecule, far too high. This sort missed our check against the temperatures at which chlorosilanes and TiCl₄ begin to etch fluoride powders, which tests only an order. Over 17 cases, the energy of an atom's whole removal from one flat face in r²SCAN+rVV10 put 28 of 38 like pairs (74%) in the measured order, where the mark was 75% and chance gives 50%. Those cases rest on seven slabs, and no other ligand or sort of surface was tested. With two or more ligands on the atom, one search alone can miss a far lower form. "], "members": [{"member": "HfF₄(-111)", "note": "[surface] + 2 SiH₄ → [vacancy] + HfH₂F₂ + 2 SiH₃F. This slab ends otherwise than ZrF₄'s of the same face, with two terminal F on the site for one, so their difference isn't the element's.", "r²SCAN+rVV10": 5.15, "HSE06-D3(BJ)": 4.9, "rev-vdW-DF2": 4.52, "RPBE": 3.38, "ωB97M-V": 4.94}, {"member": "HfF₄(100)", "note": "[surface] + 2 SiH₄ → [vacancy] + HfH₂F₂ + 2 SiH₃F.", "r²SCAN+rVV10": 5.84, "HSE06-D3(BJ)": 5.33, "rev-vdW-DF2": 4.87, "RPBE": 3.02, "ωB97M-V": 5.67}, {"member": "HfF₄(100) with one added HfF₄ unit", "note": "[surface] + 2 SiH₄ → [vacancy] + HfH₂F₂ + 2 SiH₃F. It starts from a rebuilt surface, 0.09 eV below the prepared one in r²SCAN+rVV10, in which the Hf atom has 6 F as neighbours. HSE06-D3(BJ), rev-vdW-DF2 and above all RPBE put the prepared surface below the rebuilt one, which shifts their values wherever only one side is rebuilt.", "r²SCAN+rVV10": 4.4, "HSE06-D3(BJ)": 3.71, "rev-vdW-DF2": 3.44, "RPBE": 1.43, "ωB97M-V": 4.25}, {"member": "amorphous HfF₄", "note": "[surface] + 2 SiH₄ → [vacancy] + HfH₂F₂ + 2 SiH₃F. Its own record lists a doubt.", "r²SCAN+rVV10": 5.19, "HSE06-D3(BJ)": 4.83, "rev-vdW-DF2": 4.4, "RPBE": 2.93, "ωB97M-V": 5.04}], "agreement": {"margin": 0.03, "all methods but RPBE": {"on_each_member's_sign": {"agree": 4, "disagree": 0}, "on_each_pair's_order": {"agree": 5, "disagree": 1}}, "all methods": {"on_each_member's_sign": {"agree": 4, "disagree": 0}, "on_each_pair's_order": {"agree": 4, "disagree": 2}}, "HSE06-D3(BJ) against r²SCAN+rVV10": {"on_each_member's_sign": {"agree": 4, "disagree": 0}, "on_each_pair's_order": {"agree": 5, "disagree": 1}, "mean_difference": -0.453, "mean_absolute_difference_as_percent_of_the_mean_size": 8.8, "mean_absolute_difference_in_changes_between_members_as_percent_of_their_mean_size": 33.7}, "rev-vdW-DF2 against r²SCAN+rVV10": {"on_each_member's_sign": {"agree": 4, "disagree": 0}, "on_each_pair's_order": {"agree": 5, "disagree": 1}, "mean_difference": -0.838, "mean_absolute_difference_as_percent_of_the_mean_size": 16.3, "mean_absolute_difference_in_changes_between_members_as_percent_of_their_mean_size": 27.3}, "ωB97M-V against r²SCAN+rVV10": {"on_each_member's_sign": {"agree": 4, "disagree": 0}, "on_each_pair's_order": {"agree": 6, "disagree": 0}, "mean_difference": -0.17, "mean_absolute_difference_as_percent_of_the_mean_size": 3.3, "mean_absolute_difference_in_changes_between_members_as_percent_of_their_mean_size": 4.6}, "RPBE against r²SCAN+rVV10": {"on_each_member's_sign": {"agree": 4, "disagree": 0}, "on_each_pair's_order": {"agree": 4, "disagree": 2}, "mean_difference": -2.46, "mean_absolute_difference_as_percent_of_the_mean_size": 47.7, "mean_absolute_difference_in_changes_between_members_as_percent_of_their_mean_size": 95.4}}}]}